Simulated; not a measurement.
{"formula": "Ba6RhSb2", "space_group": "P-62m", "property": "Bader charges", "method": {"name": "r²SCAN+rVV10, with Bader's analysis of the density", "program": "our DFT code", "known_error": "In our tests on over 100 crystals, our DFT code's and VASP's mean charges of an element differed by 0.01 e in the median, and by about 0.3 e at most, in perchlorates, where our DFT code's match a calculation with all the electrons."}, "notes": ["Sites are numbered by element in the order of the structure's list, and are given only where an element's atoms differ by 0.05 e or more.", "A Bader charge is not an oxidation state: in a salt it's usually smaller, and in an alloy it also counts how the atoms share the space.", "Our own script averages the atoms' charges, and gives any maximum of the density on a bond between two like atoms of a non-metal or metalloid to those atoms.", "The values leave out spin–orbit coupling."], "caution": "Some of these results are doubtful; see the notes after them.", "structure": {"cell": {"a": 9.025, "c": 4.896}, "sites": [["Ba", "3f", 0.4176, 0, 0], ["Ba", "3g", 0.7647, 0, 0.5], ["Rh", "1a", 0, 0, 0], ["Sb", "2d", "1/3", "2/3", 0.5]], "relaxed_in": "r²SCAN+rVV10", "starting_structure": "a calculated one from the Alexandria database"}, "values": {"mean_charges_e": null}, "ground_state": {"method": "r²SCAN+rVV10", "program": "our DFT code", "energy_above_hull_meV_per_atom": 77, "magnetic_order": "antiferromagnetic"}, "notes_on_the_results": {"notes": ["A run for this analysis departs from the ground state's: a moment differs by 0.16 μB. So one of the two isn't converged, or they are in different states. For that reason its figures, which follow, don't count as the crystal's values.", "Bader charges, in e, as each element's mean: Ba +0.99, Rh −2.18 and Sb −1.89.", "Where an element's atoms differ, their charges by site are: Ba1 +1.09 and Ba2 +0.90.", "The atoms' regions have mean volumes, in Å³, of: Ba 32.5, Rh 44.8 and Sb 52.7.", "The remaining notes are on the crystal's structure and ground state.", "Only some starts reach its moments, and DFT often gives such a metal moments that the real one lacks, so this one's may not be real."]}, "run_times": {"this_property": ["Our DFT code, r²SCAN+rVV10 single point with Bader charges, 2 runs (18 atoms, 180 k-points, spin-polarised): 80 to 90 s each on 16 vCPUs (AMD EPYC)."]}}